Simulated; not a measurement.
{"formula": "V2WRh5", "space_group": "Pbam", "property": "electric field gradients and quadrupole couplings", "method": {"name": "r²SCAN", "program": "dft", "known_error": "In our tests on 74 crystals, 83 quadrupole couplings of various elements lay typically 10% from the measured ones, and within 25% four times in five, though small ones can be far off."}, "notes": ["The gradients are for atoms at rest. Vzz is the tensor's principal value of largest size. A coupling is the size of eQVzz/h, for the isotope's tabulated quadrupole moment Q (Stone, IAEA, INDC(NDS)-0833, 2021). A site's number counts its element's sites in the structure's order.", "Spin–orbit coupling is left out, which can move the gradients at and beside W. In our tests it moved some heavy elements' by next to nothing, and Bi's in Bi₂Se₃ by over half.", "We haven't compared a gradient at W with measurement, so the known error doesn't cover it."], "caution": "Some of these results are doubtful; see the notes after them.", "values": {"sites": {"V": {"Vzz_1e21_V_per_m2": 0.37, "asymmetry": 0.21, "Vzz_axis": "at 45° to its shortest bond (to Rh)", "isotope": "51V", "quadrupole_coupling_size_MHz": 0.467, "highest_NQR_line_MHz": 0.1}, "W": {"Vzz_1e21_V_per_m2": -5.59, "asymmetry": 0.95}, "Rh1": {"Vzz_1e21_V_per_m2": 3.52, "asymmetry": 0.34}, "Rh2": {"Vzz_1e21_V_per_m2": 2.44, "asymmetry": 0.54}, "Rh3": {"Vzz_1e21_V_per_m2": -3.09, "asymmetry": 0.24}}}, "structure": {"cell": {"a": 5.393, "b": 10.794, "c": 3.786}, "sites": [["V", "4g", 0.2346, 0.3704, 0], ["W", "2b", 0, 0, 0.5], ["Rh", "2d", 0, 0.5, 0.5], ["Rh", "4g", 0.2434, 0.1227, 0], ["Rh", "4h", 0.0122, 0.752, 0.5]], "relaxed_in": "r²SCAN", "starting_structure": "a calculated one from the Alexandria database"}, "ground_state": {"method": "r²SCAN", "program": "dft", "energy_above_hull_meV_per_atom": 52, "magnetic_order": "none"}, "notes_on_the_results": {"notes": ["At V, a coarser mesh of k-points changes the gradient by 7%.", "By Löwdin's projections, V's d orbitals hold 3.81 electrons, and dxy + dx²−y² − (dxz + dyz)/2 − dz² is +0.06, with z along the axis of Vzz. These counts move charge from anions to cations, so they compare only between sites with like neighbours, and to about 0.03 electron. A positive imbalance makes Vzz more positive, but uneven p orbitals, which aren't counted, often outweigh it.", "At W, Rh1, Rh2 and Rh3, a coarser mesh of k-points may change the gradient by up to a quarter, or by 0.04 × 10²¹ V/m² where it is small.", "Where the asymmetry is near 1, Vzz's sign and axis say little."]}, "run_times": {"this_property": ["r²SCAN single point with electric field gradients, 2 runs (16 atoms): 19 s (840 k-points) and 21 s (420 k-points) on 16 vCPUs.", "r²SCAN single point (16 atoms, 420 k-points): 33 s on 16 vCPUs (Intel Xeon).", "Together these used 19 vCPU-minutes."]}}